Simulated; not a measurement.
{"material": "amorphous Hf₆₉La₁₇Al₁₄ oxynitride with 27% N", "family": "amorphous high-κ oxides", "design": {"base": "Hf", "second": "La", "second_percent": 17, "third": "Al", "third_percent": 14, "fourth": null, "fourth_percent": 0, "nitrogen": 27}, "nominal_atomic_percent": {"Al": 5.33, "Hf": 26.28, "La": 6.47, "N": 16.72, "O": 45.2}, "method": "The learned potential PET-MAD-S 1.6 cooled 6 melts of about 99 atoms (starting temperature 4300 to 4500 K) at 95 to 99 K/ps, with its pressure corrected to DFT's, to 45% of their starting temperature, and then to 300 K in a few ps. r²SCAN+rVV10 then relaxed each glass's atoms and volume at 0 K. Springs kept the hot anions from pairing. So fast a quench leaves more disorder than a real glass has, and the composition may really crystallise or unmix. VASP then calculated the cells in r²SCAN+rVV10 at one k-point, without spin. A cell counts as relaxed if no force is over 0.15 eV/Å. A learned potential proposes how the ions follow a strain or a field, and directions in which it slides are pinned. That can leave one cell's modulus a fifth too high. The moduli are Voigt's averages, an upper bound. Neighbours are counted within 1.32 times the cation's usual distance to its three nearest anions, and their means are over the cations. The mean bond length averages each kind of bond's median. The formation energy is from the elements' crystals and molecules, whose runs had their own cutoff and k-meshes, with no correction. The electrons' responses are plain r²SCAN's. The spectrum is of independent electrons on a finer mesh, with the empty bands raised by HSE06's shift. Tauc's line is fitted where α is 30,000 to 200,000 per cm, and no gap is given where it ends well below the cells' lowest transitions. The index is at 633 nm, from ε∞ in a finite field, with that spectrum's dispersion.", "check_against_measurements": {"summary": "Against measurements on dense films and bulk glasses of oxides and oxynitrides, this method's mean error, and its root-mean-square error in a change, were: density 1% low and 5% (45 cases); Young's modulus 18% low and 21% (29 cases); index 1% high and 3% (34 cases); dielectric constant κ 3% low and 37% (76 cases); Tauc gap 13% low and 23% (31 cases, and 1 with no value). Over amorphous materials of all sorts, they were 1% high and 2% for 50 bond lengths, and 1% high and 13% for 53 coordination numbers. No formation energy or thermal conductivity was compared.", "properties": {"density": {"bar": "met", "least_change_taken_as_resolved": "12%"}, "Young's modulus": {"bar": "missed, with an error in a change of 21% (23% among films), against a bar of 11% and 64% for predicting no change", "least_change_taken_as_resolved": "26%"}, "refractive index": {"bar": "missed, with an error in a change of 4.1% among films, against a bar of 3.5% and 19% for predicting no change", "least_change_taken_as_resolved": "7%"}, "dielectric constant κ": {"bar": "missed, with an error in a change of 37% (45% among films), against a bar of 15% and 90% for predicting no change", "least_change_taken_as_resolved": "57%"}, "Tauc gap": {"bar": "missed, with an error in a change of 23%, against a bar of 9% and 39% for predicting no change", "least_change_taken_as_resolved": "26%"}, "mean bond length": {"bar": "missed, with an error in a change of 2.7% among films, against a bar of 2% and 22% for predicting no change", "least_change_taken_as_resolved": "4%"}, "mean coordination number": {"bar": "missed, with an error in a change of 13% (15% among films), against a bar of 10% and 69% for predicting no change", "least_change_taken_as_resolved": "17%"}}}, "density_g_per_cm3": {"mean": 8.221, "standard_error": 0.07, "cells": 6}, "youngs_modulus_gpa": {"mean": 137.622, "standard_error": 4.908, "cells": 6}, "refractive_index": {"mean": 2.211, "standard_error": 0.002, "cells": 4}, "static_dielectric_constant": {"mean": 21.115, "standard_error": 0.781, "cells": 4}, "tauc_gap_ev": {"mean": 3.748, "standard_error": 0.131, "cells": 4}, "mean_coordination": {"mean": 5.824, "standard_error": 0.053, "cells": 6}, "mean_bond_length_angstrom": {"mean": 2.17, "standard_error": 0.004, "cells": 6}, "formation_energy_ev_per_atom": {"mean": -3.088, "standard_error": 0.007, "cells": 6}, "reuss_lower_bound_on_youngs_modulus_gpa": 125.295, "neighbours": {"Al": {"N": {"number": 1.469, "median_distance_angstrom": 1.878}, "O": {"number": 2.812, "median_distance_angstrom": 1.806}}, "Hf": {"N": {"number": 1.834, "median_distance_angstrom": 2.122}, "O": {"number": 3.962, "median_distance_angstrom": 2.109}}, "La": {"N": {"number": 1.474, "median_distance_angstrom": 2.593}, "O": {"number": 5.763, "median_distance_angstrom": 2.511}}, "N": {"Al": {"number": 0.47, "median_distance_angstrom": 1.878}, "Hf": {"number": 2.88, "median_distance_angstrom": 2.122}, "La": {"number": 0.56, "median_distance_angstrom": 2.593}}, "O": {"Al": {"number": 0.335, "median_distance_angstrom": 1.806}, "Hf": {"number": 2.312, "median_distance_angstrom": 2.109}, "La": {"number": 0.814, "median_distance_angstrom": 2.511}}}, "spectrum": {"note": "Near and below the gap it includes the defect states that so fast a quench leaves.", "photon_energy_ev": [2.7, 3.2, 3.7, 4.2, 4.7, 5.2, 5.7, 6.2, 6.7], "epsilon_2": [0.0, 0.0, 0.056, 0.289, 1.013, 2.019, 2.976, 3.962, 4.51]}, "notes_on_the_results": {"remarks": ["HSE06's highest filled and lowest empty levels at Γ, which may be a defect's, lie 3.77, 3.94, 3.69, 3.27 eV apart in the cells. It puts the six levels on each side of the gap 0.87 eV further apart, on average, than r²SCAN does.", "Tauc's line is fitted to the cells' mean r²SCAN spectrum of independent electrons, raised by that much, where α is 30,000 to 200,000 cm⁻¹. α first reaches 10,000 cm⁻¹ at 4.05 eV and 100,000 cm⁻¹ at 4.75 eV.", "The cells' own indices are 2.214, 2.212, 2.207, 2.209, and those cells' mean density is 8.238 g/cm³."]}, "run_times": ["melt and quench on the learned potential PET-MAD-S 1.6 (with VASP's single points, to correct its pressure), 6 runs (97 to 102 atoms): 6,391 to 7,101 s each on 4 vCPUs (AMD EPYC).", "r²SCAN+rVV10 relaxation in VASP, 6 runs (97 to 102 atoms): 610 to 4,724 s each on 16 vCPUs (AMD EPYC, Intel Xeon).", "r²SCAN response to a field in VASP, 4 runs (97 to 102 atoms): 1,255 to 3,319 s each on 16 vCPUs (AMD EPYC, Intel Xeon).", "r²SCAN+rVV10 force constants in VASP, 4 runs (97 to 102 atoms): 788 to 1,340 s each on 16 vCPUs (AMD EPYC, Intel Xeon).", "r²SCAN+rVV10 elastic constants in VASP, 6 runs (97 to 102 atoms): 1,219 to 5,715 s each on 16 vCPUs (AMD EPYC, Intel Xeon).", "HSE06 levels in VASP, 4 runs (97 to 102 atoms): 257 to 1,133 s each on 16 vCPUs (AMD EPYC).", "r²SCAN optical spectrum in VASP, 4 runs (97 to 102 atoms): 1,088 to 1,306 s each on 16 vCPUs (AMD EPYC)."]}